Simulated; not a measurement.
{"formula": "RbSr2PuO5", "space_group": "Immm", "property": "relaxed structure and formation energy", "method": {"name": "r²SCAN+U (U = 1 eV on Pu)", "program": "dft", "known_error": "On 18 oxides and halides of Np and Pu in our tests, each left out of the fit of its elements' energies, it missed measured formation enthalpies by 0.04 eV per atom on average, but, partly against estimated enthalpies, it put some halides 0.05 to 0.27 too low."}, "notes": ["A learned potential took the relaxation's first steps, and DFT finished it. No distortion of lower symmetry was looked for, except any that an order of spins or orbitals brings, so the crystal may be unstable against one.", "The values with spin–orbit coupling rest on a further run, with no atom moved and the spins started along c. All the others leave it out.", "The hull is built from a list of measured and predicted phases of these elements, in the same method. Most of those were relaxed by a learned potential and then loosely by DFT, which in a few left the potential's cell as it was.", "The energies of the metals with a U, and of O₂, F₂ and Cl₂, each have a shift that is fitted to measured formation enthalpies.", "The density takes Pu's mass number as 244.", "A label such as O1 counts that element's sites, in the structure's order.", "The formation energy is relative to bcc Rb, fcc Sr (ferromagnetic in r²SCAN, unlike the real metal; the moments lower that metal by about 8 meV per Sr atom), Pu's fitted energy and O₂'s fitted energy.", "Our list of phases has no other structure of this formula, so none was compared.", "The moments on plutonium are the spins alone, without the orbital moment, which opposes the spin and is usually as large or larger. The real moments on plutonium, and their order, may be quite different, or they may vanish.", "Plutonium has no stable isotope, so this crystal is radioactive.", "Its gap is called direct or indirect in the zone of the magnetic cell, which is twice as large as the crystal's primitive cell and folds its bands.", "The formation energy isn't corrected for spin–orbit coupling.", "In our tests on NpO₂ and PuO₂, the gap in r²SCAN+U was 0.9 to 1.4 eV too narrow (against the measured gaps in McCleskey et al., J. Appl. Phys. 113, 013515, 2013).", "With spin–orbit coupling a gap in r²SCAN+U is usually too narrow, so it needn't be nearer the real one than the gap without.", "r²SCAN+U can choose the wrong magnetic order, or give one to a crystal that really has none."], "caution": "Some of these results are doubtful; see the notes after them.", "values": {"formation_energy_eV_per_atom": -2.909, "energy_above_hull_meV_per_atom": 17, "band_gap_eV": 2.0, "gap_is_direct": false, "least_direct_gap_eV": 2.05, "density_g_per_cm3": 6.05, "volume_Å3_per_atom": 17.83, "magnetic_order": "antiferromagnetic", "kind_of_order_is_decided_in_this_method": true, "net_moment_μB_per_formula_unit": 0.0, "band_gap_with_spin_orbit_eV": 1.87, "dimensions_of_bonding": 3, "is_polar": false, "nearest_neighbours_Å": {"Pu–O": 2.13, "Sr–O": 2.42, "Rb–O": 3.17}, "neighbours": {"Rb": "10 O (2 at 3.17 and 8 at 3.22 Å)", "Sr": "7 O (2 at 2.42, 1 at 2.61 and 4 at 2.76 Å)", "Pu": "6 O (4 at 2.13 and 2 at 2.16 Å) [PuO₆ octahedron, angles 82 to 98°]", "O1": "2 Pu at 2.16 Å (180° apart), 2 Sr at 2.61 Å and 2 Rb at 3.17 Å", "O2": "1 Pu at 2.13 Å, 3 Sr (1 at 2.42 and 2 at 2.76 Å) and 2 Rb at 3.22 Å"}, "shortest_distances_of_other_pairs_Å": {"Sr–Pu": 3.39, "Rb–Pu": 3.84, "Sr–Sr": 3.89, "Rb–Sr": 3.9}, "lowest_mixture_of_other_formulas": [{"formula": "Rb3Sr2PuO6", "space_group": "C2/m", "share_of_atoms": 0.444, "formation_energy_eV_per_atom": -2.585, "structure_is_from": "Alexandria"}, {"formula": "Sr3PuO6", "space_group": "R-3", "share_of_atoms": 0.247, "formation_energy_eV_per_atom": -3.084, "structure_is_from": "Alexandria"}, {"formula": "Sr2PuO4", "space_group": "Pbam", "share_of_atoms": 0.173, "formation_energy_eV_per_atom": -3.325, "structure_is_by_analogy": true}, {"formula": "Sr2Pu2O7", "space_group": "P-1", "share_of_atoms": 0.136, "formation_energy_eV_per_atom": -3.25, "structure_is_by_analogy": true}], "energy_above_that_mixture_meV_per_atom": 17}, "structure": {"cell": {"a": 4.316, "b": 6.341, "c": 11.726}, "sites": [["Rb", "2a", 0, 0, 0], ["Sr", "4j", 0.5, 0, 0.2771], ["Pu", "2c", 0.5, 0.5, 0], ["O", "2d", 0.5, 0, 0.5], ["O", "8l", 0, 0.2206, 0.3634]], "relaxed_in": "r²SCAN+U (U = 1 eV on Pu)", "before_relaxation": {"source": "a calculated one from the Alexandria database", "space_group": "Immm", "cell": {"a": 4.325, "b": 6.402, "c": 11.803}, "sites": [["Rb", "2a", 0, 0, 0], ["Sr", "4j", 0.5, 0, 0.2773], ["Pu", "2c", 0.5, 0.5, 0], ["O", "2d", 0.5, 0, 0.5], ["O", "8l", 0, 0.2199, 0.3639]]}}, "notes_on_the_results": {"notes": ["Through its 7 O, Sr shares faces with 2 Pu, edges with 6 Sr, and corners with 1 Sr and 2 Pu. Through its 6 O, Pu shares faces with 4 Sr, and corners with 4 Sr and 2 Pu (Pu–O–Pu 180°). That count leaves out Rb.", "An order of the f orbitals strains the crystal by up to 0.4% and shifts atoms by up to 0.04 Å, which is averaged out in the structure that is given.", "Occupations of the f shells' natural orbitals, out of 1 for each spin, with U = 1 eV on Pu: Pu, majority 0.99 × 2, 0.98, 0.36, 0.34, 0.25, 0.03 and minority 0.24, 0.21, 0.17, 0.08 × 2, 0.07, 0.00. These 5f orbitals are found without spin–orbit coupling, which would mix them, so the real states are combinations of them.", "The electrons with a U may settle in several states, and this is the lowest that a search found in this cell. The orbitals with a U have less symmetry than the starting structure, and the atoms were free to follow."]}, "run_times": {"relaxation_and_ground_state": ["The learned potential PET-OMat, first guess at the structure, which DFT may not use (9 atoms): 7 s on 4 vCPUs (AMD EPYC).", "r²SCAN+U single point, 15 runs: from 10 s (9 atoms, 60 k-points, light settings) to 79 s (9 atoms, 60 k-points, spin-polarised) on 4 vCPUs (Intel Xeon), summing to 8.9 min.", "r²SCAN+U single point, 3 runs (spin-polarised): from 10 s (18 atoms, 32 k-points, light settings) to 22 s (9 atoms, 72 k-points) on 16 vCPUs (Intel Xeon), summing to 52 s.", "r²SCAN+U search for the lowest filling of the orbitals, 3 runs (spin-polarised, light settings): from 34 s (18 atoms, 8 k-points) to 1.9 min (9 atoms, 16 k-points) on 4 vCPUs (Intel Xeon), summing to 3.2 min.", "r²SCAN+U relaxation (9 atoms, 72 k-points, spin-polarised, 10 steps): 4.9 min on 4 vCPUs (Intel Xeon).", "r²SCAN+U relaxation, 5 runs (spin-polarised): from 28 s (9 atoms, 60 k-points, 4 steps) to 3.2 min (18 atoms, 144 k-points, 4 steps) on 16 vCPUs (Intel Xeon), summing to 8.3 min.", "r²SCAN+U single point with band energies, 3 runs (18 atoms, spin-polarised): from 24 s (3×3×3 k-mesh, bands at 14 k-points) to 50 s (144 k-points, bands at 37 k-points) on 16 vCPUs, summing to 2.0 min.", "r²SCAN+U+SOC single point with band energies, 2 runs (18 atoms, 3×3×3 k-mesh): 5.7 min (bands at 14 k-points) and 29 min (with a search for the band edges over many further k-points) on 16 vCPUs (Intel Xeon).", "Together these used 13 vCPU-hours."]}}